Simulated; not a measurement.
{"formula": "Ta2Nb5Pd", "space_group": "I4/mmm", "property": "relaxed structure and formation energy", "method": {"name": "r²SCAN", "program": "dft", "known_error": "On alloys and other crystals with few anions or none in our tests, it missed measured formation enthalpies by 0.05 eV per atom and volumes by 1.5% on average. Its competing phases and elements may have used any of our builds. Put on one zero, their energies agreed within 0.13 meV per atom in nine of ten, but about one magnetic run in fifty ended in another state."}, "notes": ["A learned potential took the relaxation's first steps, and DFT finished it. No distortion of lower symmetry was looked for, except any that an order of spins or orbitals brings, so the crystal may be unstable against one.", "The values with spin–orbit coupling rest on a further run, with no atom moved. All the others leave it out.", "The hull is built from a list of measured and predicted phases of these elements, in the same method. Most of those were relaxed by a learned potential and then loosely by DFT, which in a few left the potential's cell as it was.", "In our tests the cohesive energies of 22 transition metals missed by 0.4 eV per atom on average, and a compound carries its elements' errors in proportion.", "The states at the Fermi level are averaged over about 0.1 eV.", "A label such as Nb1 counts that element's sites, in the structure's order.", "The formation energy is relative to bcc Ta, bcc Nb and fcc Pd (ferromagnetic in r²SCAN, unlike the real metal; the moments lower that metal by about 10 meV per Pd atom).", "Our list of phases has no other structure of this formula, so none was compared."], "structure": {"cell": {"a": 6.548, "c": 6.529}, "sites": [["Ta", "4c", 0, 0.5, 0], ["Nb", "2a", 0, 0, 0], ["Nb", "8f", 0.25, 0.25, 0.25], ["Pd", "2b", 0, 0, 0.5]], "relaxed_in": "r²SCAN", "before_relaxation": {"source": "a calculated one from the Alexandria database", "space_group": "I4/mmm", "cell": {"a": 6.586, "c": 6.569}, "sites": [["Ta", "4c", 0, 0.5, 0], ["Nb", "2a", 0, 0, 0], ["Nb", "8f", 0.25, 0.25, 0.25], ["Pd", "2b", 0, 0, 0.5]]}}, "values": {"formation_energy_eV_per_atom": -0.065, "energy_above_hull_meV_per_atom": 49, "cohesive_energy_eV_per_atom": 6.59, "band_gap_eV": 0.0, "states_at_fermi_level_per_eV_per_atom": 0.95, "unenhanced_sommerfeld_coefficient_mJ_per_K2_per_mol_of_atoms": 2.24, "density_g_per_cm3": 11.07, "volume_Å3_per_atom": 17.49, "magnetic_order": "none", "formation_energy_with_spin_orbit_eV_per_atom": -0.067, "band_gap_with_spin_orbit_eV": 0.0, "states_at_fermi_level_with_spin_orbit_per_eV_per_atom": 0.95, "dimensions_of_bonding": 3, "is_polar": false, "nearest_neighbours_Å": {"Nb–Nb": 2.83, "Nb–Pd": 2.83, "Ta–Nb": 2.83}, "neighbours": {"Ta": "10 Nb (8 at 2.83 and 2 at 3.27 Å), 2 Ta at 3.26 Å and 2 Pd at 3.27 Å", "Nb1": "8 Nb at 2.83 Å, 2 Pd at 3.26 Å and 4 Ta at 3.27 Å", "Nb2": "4 Ta at 2.83 Å, 8 Nb (2 at 2.83, 2 at 3.26 and 4 at 3.27 Å) and 2 Pd at 2.83 Å", "Pd": "10 Nb (8 at 2.83 and 2 at 3.26 Å) and 4 Ta at 3.27 Å"}, "lowest_mixture_of_other_formulas": [{"formula": "Ta4Nb4Pd", "space_group": "I4/mmm", "share_of_atoms": 0.45, "formation_energy_eV_per_atom": -0.109, "structure_is_by_analogy": true}, {"formula": "Nb15Pd", "space_group": "Pm-3m", "share_of_atoms": 0.4, "formation_energy_eV_per_atom": -0.062, "structure_is_from": "our own calculations"}, {"formula": "TaNbPd", "space_group": "P4/nmm", "share_of_atoms": 0.15, "formation_energy_eV_per_atom": -0.266, "structure_is_from": "Alexandria"}], "energy_above_that_mixture_meV_per_atom": 49}, "notes_on_the_results": {"notes": ["No lower state came from starting with parallel or opposed spins."]}, "run_times": {"relaxation_and_ground_state": ["The learned potential PET-MAD, first guess at the structure, which DFT may not use (8 atoms): 14 s on 4 vCPUs (AMD EPYC).", "r²SCAN single point, 10 runs: from 10 s (8 atoms, 256 k-points, light settings) to 55 s (16 atoms, 128 k-points, spin-polarised, light settings) on 4 vCPUs (Intel Xeon), summing to 4.5 min.", "r²SCAN single point (16 atoms, 128 k-points, spin-polarised, light settings): 11 s on 16 vCPUs (AMD EPYC).", "r²SCAN relaxation (8 atoms, 256 k-points, 5 steps): 22 s on 4 vCPUs (Intel Xeon).", "r²SCAN single point with band energies (8 atoms, 7×7×7 k-mesh, bands at 149 k-points): 35 s on 4 vCPUs (Intel Xeon).", "r²SCAN single point with density of states (8 atoms, 5×5×5 k-mesh, 10×10×10 k-mesh for the density of states): 22 s on 4 vCPUs (Intel Xeon).", "r²SCAN+SOC single point with density of states (8 atoms, 5×5×5 k-mesh, 10×10×10 k-mesh for the density of states): 14 s on 16 vCPUs (AMD EPYC).", "Together these used 31 vCPU-minutes."]}}